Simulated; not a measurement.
{"formula": "MgIr5Ga4", "space_group": "P4/mmm", "property": "plasma frequency and Fermi velocity", "method": {"name": "r²SCAN", "program": "The DFT code and BoltzTraP2 26.3.1", "known_error": "In our tests on 28 metals, its plasma frequencies missed the measured ones by 13% in the median and were mostly too high, most of all in the magnets Fe and FeSn, at 1.7 and 2.6 times the measured."}, "notes": ["BoltzTraP2 interpolated the bands from 2384 irreducible k-points. The sums over the Fermi surface are at 300 K, without spin–orbit coupling. The plasma frequency is Drude's, unscreened. All electrons are taken to have one mean free path λ, which isn't calculated. Correlations that make electrons heavier are left out."], "values": {"plasma_frequency_eV": 4.98, "rms_fermi_velocity_1e5_m_per_s": 9.46, "resistivity_times_mean_free_path_1e-16_ohm_m2": 20.2, "lowest_plasma_frequency_eV": 4.55, "highest_plasma_frequency_eV": 5.18, "resistivity_times_mean_free_path_along_best_axis_1e-16_ohm_m2": 18.4, "resistivity_times_mean_free_path_along_worst_axis_1e-16_ohm_m2": 25.0}, "structure": {"cell": {"a": 3.035, "c": 15.172}, "sites": [["Mg", "1a", 0, 0, 0], ["Ir", "1d", 0.5, 0.5, 0.5], ["Ir", "2h", 0.5, 0.5, 0.1076], ["Ir", "2h", 0.5, 0.5, 0.3028], ["Ga", "2g", 0, 0, 0.1979], ["Ga", "2g", 0, 0, 0.3995]], "relaxed_in": "r²SCAN", "starting_structure": "a calculated one from the Alexandria database"}, "ground_state": {"method": "r²SCAN", "program": "dft", "energy_above_hull_meV_per_atom": 32, "magnetic_order": "none"}, "notes_on_the_results": {"notes": ["The plasma frequency is 5.18 eV in the ab plane and 4.55 along c, with a root mean square of 4.98. On their own k-mesh, these sums have 0.15 states per eV and atom at the Fermi level.", "The resistivity times λ is 18.4 × 10⁻¹⁶ Ω m² in the ab plane and 25.0 along c, with a harmonic mean of 20.2."]}, "run_times": {"this_property": ["r²SCAN single point with band energies (10 atoms, 324 k-points, bands at 63 k-points): 8 s on 4 vCPUs (AMD EPYC).", "r²SCAN single point with band energies, 9 runs (10 atoms, 324 k-points): from 6 s (bands at 144 k-points) to 26 s (bands at 320 k-points) on 16 vCPUs, summing to 2.2 min.", "BoltzTraP2, band interpolation and Boltzmann transport, 5 runs (10 atoms): from 18 s (11 bands, 63 irreducible k-points) to 61 s (13 bands, 2,384 irreducible k-points) on 4 vCPUs (Intel Xeon), summing to 2.5 min.", "Together these used 46 vCPU-minutes."]}}